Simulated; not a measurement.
{"formula": "Sc5Ni4Al", "space_group": "P4/mmm", "property": "relaxed structure and formation energy", "method": {"name": "r²SCAN", "program": "dft", "known_error": "On alloys and other crystals with few anions or none in our tests, it missed measured formation enthalpies by 0.05 eV per atom and volumes by 1.5% on average. Its competing phases and elements may have used any of our builds. Put on one zero, their energies agreed within 0.13 meV per atom in nine of ten, but about one magnetic run in fifty ended in another state."}, "notes": ["A learned potential took the relaxation's first steps, and DFT finished it. No distortion of lower symmetry was looked for, except any that an order of spins or orbitals brings, so the crystal may be unstable against one.", "The hull is built from a list of measured and predicted phases of these elements, in the same method. Most of those were relaxed by a learned potential and then loosely by DFT, which in a few left the potential's cell as it was.", "In our tests the cohesive energies of 22 transition metals missed by 0.4 eV per atom on average, and a compound carries its elements' errors in proportion.", "The states at the Fermi level are averaged over about 0.1 eV.", "A label such as Sc1 counts that element's sites, in the structure's order.", "The formation energy is relative to hcp Sc (ferromagnetic in r²SCAN, unlike the real metal; the moments lower that metal by about 40 meV per Sc atom), ferromagnetic fcc Ni and fcc Al.", "Our list of phases has no other structure of this formula, so none was compared."], "values": {"formation_energy_eV_per_atom": -0.468, "energy_above_hull_meV_per_atom": 22, "cohesive_energy_eV_per_atom": 4.7, "band_gap_eV": 0.0, "states_at_fermi_level_per_eV_per_atom": 0.63, "unenhanced_sommerfeld_coefficient_mJ_per_K2_per_mol_of_atoms": 1.48, "density_g_per_cm3": 4.94, "volume_Å3_per_atom": 16.35, "magnetic_order": "none", "dimensions_of_bonding": 3, "is_polar": false, "nearest_neighbours_Å": {"Sc–Ni": 2.7, "Sc–Al": 2.95}, "neighbours": {"Sc1": "8 Ni at 2.74 Å and 6 Sc (2 at 3.15 and 4 at 3.16 Å)", "Sc2": "8 Ni (4 at 2.73 and 4 at 2.75 Å) and 6 Sc (1 at 3.12, 1 at 3.15 and 4 at 3.16 Å)", "Sc3": "4 Ni at 2.70 Å, 4 Al at 2.95 Å and 5 Sc (1 at 3.12 and 4 at 3.16 Å)", "Ni1": "8 Sc (4 at 2.73 and 4 at 2.74 Å) and 6 Ni (1 at 3.15, 4 at 3.16 and 1 at 3.18 Å)", "Ni2": "8 Sc (4 at 2.70 and 4 at 2.75 Å) and 5 Ni (4 at 3.16 and 1 at 3.18 Å)", "Al": "8 Sc at 2.95 Å and 4 Al at 3.16 Å"}, "shortest_distances_of_other_pairs_Å": {"Ni–Al": 3.43}, "lowest_mixture_of_other_formulas": [{"formula": "ScNi", "space_group": "Pm-3m", "share_of_atoms": 0.4, "formation_energy_eV_per_atom": -0.466, "structure_is_from": "the Materials Project"}, {"formula": "Sc2Ni2Al", "space_group": "Immm", "share_of_atoms": 0.375, "formation_energy_eV_per_atom": -0.59, "structure_is_by_analogy": true}, {"formula": "Sc6Ni2Al", "space_group": "Immm", "share_of_atoms": 0.225, "formation_energy_eV_per_atom": -0.366, "structure_is_from": "Alexandria"}], "energy_above_that_mixture_meV_per_atom": 22}, "structure": {"cell": {"a": 3.161, "c": 16.364}, "sites": [["Sc", "1a", 0, 0, 0], ["Sc", "2g", 0, 0, 0.1923], ["Sc", "2g", 0, 0, 0.3827], ["Ni", "2h", 0.5, 0.5, 0.0963], ["Ni", "2h", 0.5, 0.5, 0.2906], ["Al", "1d", 0.5, 0.5, 0.5]], "relaxed_in": "r²SCAN", "before_relaxation": {"source": "a calculated one from the Alexandria database", "space_group": "P4/mmm", "cell": {"a": 3.194, "c": 16.343}, "sites": [["Sc", "1a", 0, 0, 0], ["Sc", "2g", 0, 0, 0.1935], ["Sc", "2g", 0, 0, 0.3842], ["Ni", "2h", 0.5, 0.5, 0.0972], ["Ni", "2h", 0.5, 0.5, 0.2928], ["Al", "1d", 0.5, 0.5, 0.5]]}}, "notes_on_the_results": {"notes": ["The relaxed crystal is itself among the listed phases, one from Alexandria.", "No lower state came from starting with parallel or opposed spins."]}, "run_times": {"relaxation_and_ground_state": ["The learned potential PET-OMat, first guess at the structure, which DFT may not use (10 atoms): 10 s on 4 vCPUs (AMD EPYC).", "r²SCAN single point, 9 runs (10 atoms): from 12 s (50 k-points, spin-polarised) to 33 s (256 k-points, spin-polarised, light settings) on 4 vCPUs (AMD EPYC), summing to 3.0 min.", "r²SCAN single point, 2 runs (20 atoms, 128 k-points, spin-polarised, light settings): 16 to 18 s each on 16 vCPUs (AMD EPYC).", "r²SCAN relaxation, 2 runs (10 atoms, 4 steps): 9 s (288 k-points) and 13 s (512 k-points) on 16 vCPUs (AMD EPYC).", "r²SCAN single point with band energies (10 atoms, 324 k-points, bands at 162 k-points): 10 s on 16 vCPUs (AMD EPYC).", "Together these used 30 vCPU-minutes."]}}